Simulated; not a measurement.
{"formula": "Li4(OH)3Br", "space_group": "P2_1/m", "property": "electronic permittivity and Born charges", "method": {"name": "HSE06 perturbation theory, with the ions held, on the structure from r²SCAN", "program": "dft", "known_error": "In our tests of HSE06 on 19 crystals without moments, the electronic permittivity was typically 2% from the measured one, and at worst 35% too low, but no tested crystal was molecular or hydrogen-bonded."}, "notes": ["The indices and the reflectance, at normal incidence, hold well below the gap and above the vibrations, and the polarisability is by Clausius and Mossotti's relation. A single permittivity is a mean over directions, and the single index and the reflectance follow from the mean electronic permittivity. The principal indices are listed lowest first, and the birefringence is their spread.", "Tensors have x along a and y in the plane of a and b, and a Born tensor is that of the atom at its site's listed position, with a row for each direction of the field. An element's sites are numbered in the structure's order.", "The structure's stability wasn't tested in HSE06.", "The remaining notes are on the crystal's structure and ground state.", "The gap in r²SCAN is typically 20 to 30% too narrow, by our tests."], "structure": {"cell": {"a": 5.385, "b": 7.536, "c": 6.489, "beta": 93.14}, "sites": [["Li", "2e", 0.0732, 0.25, 0.4226], ["Li", "2e", 0.4007, 0.25, 0.19], ["Li", "4f", 0.3503, 0.5216, 0.6339], ["O", "2e", 0.7543, 0.25, 0.2669], ["O", "4f", 0.2896, 0.0552, 0.3539], ["H", "2e", 0.8351, 0.25, 0.1378], ["H", "4f", 0.1948, 0.5301, 0.272], ["Br", "2e", 0.1704, 0.25, 0.8339]], "relaxed_in": "r²SCAN", "starting_structure": "a measured one from the Crystallography Open Database"}, "values": {"electronic_permittivity": 2.29, "refractive_index": 1.51, "principal_refractive_indices": [1.51, 1.511, 1.521], "birefringence": 0.011, "reflectance_below_the_gap": 0.042, "electronic_polarisability_Å3_per_formula_unit": 9.45, "electronic_permittivity_tensor": [[2.29, 0, -0.01], [0, 2.28, 0], [-0.01, 0, 2.31]], "born_charges_e": [{"site": "Li1", "mean": 0.98, "tensor": [[0.88, 0, 0.04], [0, 0.93, 0], [0.04, 0, 1.14]]}, {"site": "Li2", "mean": 0.97, "tensor": [[0.98, 0, 0.1], [0, 0.87, 0], [0.1, 0, 1.05]]}, {"site": "Li3", "mean": 0.98, "tensor": [[1.0, 0.11, -0.05], [0.08, 1.02, -0.04], [-0.06, -0.01, 0.93]]}, {"site": "O1", "mean": -1.31, "tensor": [[-1.4, 0, -0.1], [0, -1.42, 0], [-0.02, 0, -1.11]]}, {"site": "O2", "mean": -1.34, "tensor": [[-1.38, 0.05, 0.05], [0.03, -1.29, 0.09], [0.03, 0.08, -1.35]]}, {"site": "H1", "mean": 0.36, "tensor": [[0.4, 0, -0.05], [0, 0.35, 0], [-0.09, 0, 0.33]]}, {"site": "H2", "mean": 0.36, "tensor": [[0.43, -0.09, 0.02], [-0.11, 0.38, 0.03], [0.04, 0.03, 0.27]]}, {"site": "Br", "mean": -1.01, "tensor": [[-0.95, 0, -0.03], [0, -0.96, 0], [-0.05, 0, -1.11]]}]}, "ground_state": {"method": "r²SCAN", "program": "dft", "energy_above_hull_meV_per_atom": 0, "magnetic_order": "none"}, "run_times": {"this_property": ["HSE06 single point (22 atoms, 12 k-points): 9 s on 16 vCPUs (AMD EPYC).", "HSE06 DFPT permittivity and Born charges with their ground state (22 atoms, 12 k-points, further k-points of its own for the field's response): 39 s on 16 vCPUs (AMD EPYC).", "Together these used 13 vCPU-minutes."]}}